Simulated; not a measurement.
{"formula": "RbCuZnSe2", "space_group": "Cmme", "property": "band gap", "method": {"name": "HSE06, without phonons or spin–orbit coupling, but for the values that name the coupling", "program": "dft", "known_error": "In our tests on 80 compounds of Cu or Ag, HSE06 missed the measured gap by 0.35 eV on average, and was usually too narrow."}, "notes": ["Coordinates of k are in the reciprocal axes of the conventional cell."], "structure": {"cell": {"a": 6.013, "b": 13.761, "c": 6.072}, "sites": [["Rb", "4g", 0, 0.25, 0.2365], ["Cu", "4c", 0, 0, 0], ["Zn", "4b", 0.25, 0, 0.5], ["Se", "8m", 0, 0.1075, 0.7188]], "relaxed_in": "r²SCAN+rVV10", "starting_structure": "a calculated one from the Alexandria database"}, "values": {"band_gap_eV": 2.95, "gap_type": "indirect", "valence_top_at": "zone-boundary point k = (0, 0, 0.5)", "conduction_bottom_at": "Γ", "least_direct_gap_eV": 3.05, "least_direct_gap_at": "Γ", "band_gap_with_spin_orbit_eV": 2.95}, "ground_state": {"method": "r²SCAN+rVV10", "program": "dft", "energy_above_hull_meV_per_atom": 49, "band_gap_eV": 2.18, "magnetic_order": "none"}, "notes_on_the_results": {"notes": ["Spin–orbit coupling doesn't change the gap in r²SCAN on this structure, and so is taken not to change HSE06's."]}, "run_times": {"this_property": ["HSE06 single point with band energies (10 atoms, 36 k-points, bands at 3 k-points): 21 s on 16 vCPUs (Intel Xeon).", "r²SCAN single point, 2 runs (10 atoms): 7 s (36 k-points) and 14 s (144 k-points) on 4 vCPUs (Intel Xeon).", "r²SCAN single point with band energies, 2 runs (10 atoms, 36 k-points): 12 s (bands at 19 k-points) and 17 s (bands at 63 k-points) on 4 vCPUs (Intel Xeon).", "r²SCAN+SOC single point with band energies (10 atoms, 36 k-points, with a search for the band edges over many further k-points): 13 s on 16 vCPUs (Intel Xeon).", "Together these used 12 vCPU-minutes.", "Of these, the runs added for a study of the band edges with spin–orbit coupling (methods run: r²SCAN, r²SCAN+SOC) used 6.8 vCPU-minutes.", "A calculation may also rest on runs that weren't added for it."]}}